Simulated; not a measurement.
{"formula": "Fe2PtGa", "space_group": "P4/mmm", "property": "Bader charges", "method": {"name": "r²SCAN, with Bader's analysis of the density", "program": "our DFT code", "known_error": "In our tests on over 100 crystals, our DFT code's and VASP's mean charges of an element differed by 0.01 e in the median, and by about 0.3 e at most, in perchlorates, where our DFT code's match a calculation with all the electrons."}, "notes": ["A Bader charge is not an oxidation state: in a salt it's usually smaller, and in an alloy it also counts how the atoms share the space.", "Our own script averages the atoms' charges, and gives any maximum of the density on a bond between two like atoms of a non-metal or metalloid to those atoms.", "Electrons between the atoms, as in an electride, count as an atom's unless the density has a maximum there.", "The values leave out spin–orbit coupling.", "The remaining notes are on the crystal's structure and ground state.", "r²SCAN puts the magnetic metals Cr, Fe and Co too low in energy beside many of their compounds, so one that has been made can seem unstable, most of all where that element is among its competing phases.", "r²SCAN can give a metal moments that are too large, or that the real one lacks, and can choose the wrong order."], "structure": {"cell": {"a": 3.69, "c": 3.943}, "sites": [["Fe", "2e", 0, 0.5, 0.5], ["Pt", "1a", 0, 0, 0], ["Ga", "1c", 0.5, 0.5, 0]], "relaxed_in": "r²SCAN", "starting_structure": "a calculated one from the Alexandria database"}, "values": {"mean_charges_e": {"Fe": 0.43, "Pt": -1.26, "Ga": 0.4}, "mean_basin_volumes_Å3": {"Fe": 11.2, "Pt": 19.4, "Ga": 11.9}}, "ground_state": {"method": "r²SCAN", "program": "our DFT code", "energy_above_hull_meV_per_atom": 42, "magnetic_order": "ferromagnetic"}, "run_times": {"this_property": ["Our DFT code, r²SCAN single point with Bader charges (4 atoms, 3,888 k-points, spin-polarised): 45 s on 4 vCPUs (AMD EPYC)."]}}